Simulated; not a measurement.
{"formula": "Ca2Mn2N3", "space_group": "C2/m", "property": "Bader charges", "method": {"name": "r²SCAN, with Bader's analysis of the density", "program": "our DFT code", "known_error": "In our tests on over 100 crystals, our DFT code's and VASP's mean charges of an element differed by 0.01 e in the median, and by about 0.3 e at most, in perchlorates, where our DFT code's match a calculation with all the electrons."}, "notes": ["A Bader charge is not an oxidation state: in a salt it's usually smaller, and in an alloy it also counts how the atoms share the space.", "Our own script averages the atoms' charges, and gives any maximum of the density on a bond between two like atoms of a non-metal or metalloid to those atoms.", "Electrons between the atoms, as in an electride, count as an atom's unless the density has a maximum there.", "The remaining notes are on the crystal's structure and ground state.", "r²SCAN can give a metal moments that are too large, or that the real one lacks, and can choose the wrong order."], "caution": "The crystal's structure or ground state is in some doubt; see the notes after the results.", "structure": {"cell": {"a": 10.729, "b": 3.254, "c": 5.572, "beta": 106.84}, "sites": [["Ca", "4i", 0.3859, 0, 0.6851], ["Mn", "4i", 0.1511, 0, 0.8863], ["N", "2a", 0, 0, 0], ["N", "4i", 0.2837, 0, 0.2407]], "relaxed_in": "r²SCAN", "starting_structure": "a calculated one, made by putting other elements into a structure from the Materials Project or the Crystallography Open Database and relaxing it with the learned potential PET-OMat"}, "values": {"mean_charges_e": {"Ca": 1.42, "Mn": 1.1, "N": -1.68}, "mean_basin_volumes_Å3": {"Ca": 12.6, "Mn": 12.2, "N": 14.5}}, "ground_state": {"method": "r²SCAN", "program": "our DFT code", "energy_above_hull_meV_per_atom": 10, "magnetic_order": "antiferromagnetic"}, "notes_on_the_results": {"notes": ["The remaining notes are on the crystal's structure and ground state.", "Without a U, r²SCAN may turn an insulating nitride with moments into a metal: in our tests HSE06 opened a gap of over 0.3 eV in 12 of 40 such metals."]}, "run_times": {"this_property": ["Our DFT code, r²SCAN single point with Bader charges (7 atoms, 972 k-points, spin-polarised): 30 s on 16 vCPUs (AMD EPYC)."]}}